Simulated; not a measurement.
{"formula": "HfBr4", "space_group": "P2/c", "property": "relaxed structure and formation energy", "method": {"name": "r²SCAN+rVV10", "program": "dft", "known_error": "On crystals of molecules or chains in our tests, it missed measured formation enthalpies by 0.07 eV per atom and volumes by 3% on average. Its competing phases and elements may have used any of our builds. Put on one zero, their energies agreed within 0.13 meV per atom in nine of ten, but about one magnetic run in fifty ended in another state."}, "notes": ["The values with spin–orbit coupling rest on a further run, with no atom moved. All the others leave it out.", "The hull is built from a list of measured and predicted phases of these elements, in the same method. Most of those were relaxed by a learned potential and then loosely by DFT, which in a few left the potential's cell as it was.", "In our tests the cohesive energies of 22 transition metals missed by 0.4 eV per atom on average, and a compound carries its elements' errors in proportion.", "A label such as Br1 counts that element's sites, in the structure's order.", "The formation energy is relative to hcp Hf and solid Br₂.", "The gap of a halide in r²SCAN+rVV10 is typically 25 to 35% too narrow, by our tests."], "caution": "Some of these results are doubtful; see the notes after them.", "values": {"formation_energy_eV_per_atom": -1.57, "energy_above_hull_meV_per_atom": 0, "cohesive_energy_eV_per_atom": 4.09, "band_gap_eV": 3.43, "gap_is_direct": false, "least_direct_gap_eV": 3.49, "density_g_per_cm3": 5.21, "volume_Å3_per_atom": 31.74, "magnetic_order": "none", "formation_energy_with_spin_orbit_eV_per_atom": -1.566, "band_gap_with_spin_orbit_eV": 3.35, "least_direct_gap_with_spin_orbit_eV": 3.43, "dimensions_of_bonding": 1, "is_polar": false, "nearest_neighbours_Å": {"Hf–Br": 2.46}, "neighbours": {"Hf": "6 Br (2 at 2.46, 2 at 2.63 and 2 at 2.79 Å) [HfBr₆ octahedron, uneven bonds, angles 82 to 100°]", "Br1": "2 Hf at 2.63 and 2.79 Å (98° apart)", "Br2": "1 Hf at 2.46 Å"}, "lowest_mixture_of_other_formulas": [{"formula": "HfBr3", "space_group": "P6_3/mcm", "share_of_atoms": 0.8, "formation_energy_eV_per_atom": -1.484, "structure_is_by_analogy": true}, {"formula": "Br2", "share_of_atoms": 0.2}], "energy_above_that_mixture_meV_per_atom": -382}, "measured": ["Measured on HfBr4 (Pa-3): cohesive energy 3.92 eV per atom (heats of formation).", "Measured on HfBr4 (cubic, Pa-3): density 4.9 g/cm³ (298 K).", "Measured on HfBr4 (cubic, Pa-3): density 5.09 g/cm³ (theoretical density from lattice).", "Measured on HfBr4 (cubic, Pa-3): density 4.9 g/cm³.", "Measured on HfBr4 (Pa-3): formation enthalpy -767.3 kJ/mol (298.15 K).", "Measured on HfBr4 (cubic, Pa-3): formation enthalpy -766.1 kJ/mol (298 K)."], "structure": {"cell": {"a": 6.651, "b": 7.74, "c": 6.51, "beta": 108.68}, "sites": [["Hf", "2e", 0, 0.1603, 0.25], ["Br", "4g", 0.2326, 0.112, 0.995], ["Br", "4g", 0.2557, 0.3656, 0.4831]], "relaxed_in": "r²SCAN+rVV10", "before_relaxation": {"source": "a calculated one from the Alexandria database", "space_group": "P2/c", "cell": {"a": 7.216, "b": 8.459, "c": 6.646, "beta": 108.18}, "sites": [["Hf", "2e", 0, 0.1492, 0.25], ["Br", "4g", 0.2135, 0.1009, 0.9957], ["Br", "4g", 0.2386, 0.3397, 0.4697]]}}, "notes_on_the_results": {"notes": ["DFT reaches this structure both by itself and after a learned potential has taken the relaxation's first steps. No distortion of lower symmetry was looked for, except any that an order of spins or orbitals brings, so the crystal may be unstable against one.", "Through its 6 Br, Hf shares edges with 2 Hf.", "The strongest bonds, judged by their lengths, form chains, and the shortest contact between those is Br–Br at 3.81 Å.", "Another structure of this formula, one built by analogy with a form of HfI₄, in space group C2/c, is level with the crystal, and has nearly the same volume.", "No moments survive from a start with parallel spins.", "The band gap is indirect, from Γ to a point near k = (0.33, 0, −0.5). The least direct gap lies at a point near k = (0.33, 0, −0.44). Here k is in the reciprocal axes of the conventional cell."]}, "run_times": {"relaxation_and_ground_state": ["r²SCAN+rVV10 single point, 3 runs (10 atoms): from 8 s (3×3×3 k-mesh) to 15 s (24 k-points, spin-polarised) on 4 vCPUs (AMD EPYC), summing to 38 s.", "r²SCAN+rVV10 relaxation, 3 runs (10 atoms): from 5 s (3×3×3 k-mesh, 4 steps) to 9 s (36 k-points, 8 steps) on 16 vCPUs, summing to 21 s.", "r²SCAN+rVV10 relaxation (10 atoms, 20 k-points, 6 steps): 15 s on 4 vCPUs (AMD EPYC).", "r²SCAN+rVV10 single point with band energies (10 atoms, 36 k-points, bands at 99 k-points): 6 s on 16 vCPUs (AMD EPYC).", "r²SCAN+rVV10 single point with band energies, 2 runs (10 atoms, 36 k-points): 6 s (bands at 11 k-points) and 13 s (bands at 23 k-points) on 4 vCPUs (AMD EPYC).", "r²SCAN+rVV10+SOC single point with band energies (10 atoms, 3×3×3 k-mesh, bands at 16 k-points): 10 s on 16 vCPUs (AMD EPYC).", "Together these used 15 vCPU-minutes."]}}